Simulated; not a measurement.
{"formula": "Y3MnGa3Ge2", "space_group": "P-62m", "property": "magnetic ground state among collinear orders", "method": {"name": "r²SCAN", "program": "dft", "known_error": "On metals of V to Ni other than oxides and halides in our tests, it told rightly whether a magnet has a net moment or is an antiferromagnet in 82 of 96, made strong magnets' net moments 14% too large on average, and gave moments to 13 of 22 that have no magnetic order. Its competing phases and elements may have used any of our builds. Put on one zero, their energies agreed within 0.13 meV per atom in nine of ten, but about one magnetic run in fifty ended in another state."}, "notes": ["The moments are spins alone, and a site's is that within a sphere whose radius is about 0.4 of its atom's shortest bond.", "Plain r²SCAN's moments in the antiferromagnetic metals that we tested were about right where the measured ones are large, but 1 to 2 μB too high where those are about 2 μB or less. Plain r²SCAN also gives moments, small or large, to many metals that have no magnetic order."], "caution": "Some of these results are doubtful; see the notes after them.", "structure": {"cell": {"a": 7.027, "c": 4.158}, "sites": [["Y", "3f", 0.4131, 0, 0], ["Mn", "1a", 0, 0, 0], ["Ga", "3g", 0.7645, 0, 0.5], ["Ge", "2d", "1/3", "2/3", 0.5]], "relaxed_in": "r²SCAN", "starting_structure": "a calculated one from the Alexandria database"}, "values": {"magnetic_order": "antiferromagnetic", "kind_of_order_is_decided_in_this_method": true, "net_moment_μB_per_formula_unit": 0.0, "site_moments_μB": {"Mn": [3.41, -3.41]}, "list_of_orders": [{"order": "the ground state's order (spins opposed in all of the Mn–Mn pairs at 4.18 Å and none at 7.01 Å)", "energy_meV_per_magnetic_atom": -182}, {"order": "spins opposed in all of the Mn–Mn pairs at 4.18 Å and 2/3 at 7.01 Å", "energy_meV_per_magnetic_atom": -154}, {"order": "parallel spins", "energy_meV_per_magnetic_atom": 0}, {"order": "spins opposed in none of the Mn–Mn pairs at 4.18 Å and 2/3 at 7.01 Å", "energy_meV_per_magnetic_atom": 20}]}, "ground_state": {"method": "r²SCAN", "program": "dft", "energy_above_hull_meV_per_atom": 61}, "notes_on_the_results": {"notes": ["By their coarse meshes of k-points, the list's energies can be several meV off.", "Spins are opposed in all of the Mn–Mn pairs at 4.16 Å. The spins form alternating (001) layers, 4.2 Å apart.", "This is the lowest state found from four collinear starts. The list's distances and energies, per Mn, are from rougher runs with fewer k-points, on the structure relaxed from parallel spins. With the two compared states relaxed and with the full k-points, this state lies 194 meV per Mn below parallel spins."]}}